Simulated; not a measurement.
{"title": "β-hydride elimination, on α-cristobalite SiO₂(101) with 4.9 single silanols per nm²: first SiH(NMe₂)₃ binds at O–H and loses NMe₂ as HNMe₂; and in this step the grafted group's NMe₂ gives a hydrogen to the central atom and leaves", "sort": "β-hydride elimination", "process": "Steps of this sort occur in a precursor's thermal decomposition, as in chemical vapour deposition. These molecules and this surface are one of many combinations that were calculated for comparison, and need not be a working process.", "equation": "O–SiH(NMe₂)₂* → O–SiH₂(NMe₂)* + MeN=CH₂", "notation": "A star marks what is bound to the surface. The atoms before a grafted atom count the surface's hydrogens that its ligands have taken, and it may be bonded to more. NMe₂ is dimethylamido.", "surface": "α-cristobalite SiO₂(101) with 4.9 single silanols per nm², carrying the product of O–H* + SiH(NMe₂)₃ → O–SiH(NMe₂)₂* + HNMe₂. Its Si atom is bonded to one O of the face's own", "molecules": ["SiH(NMe₂)₃, tris(dimethylamino)silane (3DMAS)"], "series": [{"series": "on several surfaces: first SiH(NMe₂)₃ binds at X–H and loses NMe₂ as HNMe₂; and in this step the grafted group's NMe₂ gives a hydrogen to the central atom and leaves", "what_changes": "the surface", "here": "α-cristobalite SiO₂(101) with 4.9 single silanols per nm²"}, {"series": "on α-cristobalite SiO₂(101) with 4.9 single silanols per nm²: first a precursor of Si binds at O–H and loses NMe₂ as HNMe₂; and in this step the grafted group's NMe₂ gives a hydrogen to the central atom and leaves", "what_changes": "the rest of the precursor", "here": "SiH(NMe₂)₃"}], "method": {"slab": "The slab was cut from the bulk crystal, with two sheets of tetrahedra. Its lowest layers are held at the bulk's places, and their cut bonds are capped with H. Its top was annealed with the learned potential PET-MAD-S 1.6, and r²SCAN+rVV10 then chose among several forms. The cell has r²SCAN+rVV10's own lattice constants. For this record DFT relaxed all but the 40 held atoms of the slab's 131 (Si₃₃C₄H₂₈N₂O₆₄), in a periodic cell of 12.86 by 12.86 Å at 99° (1.63 nm²) that is 25 Å high.", "dft": "Plane-wave PAW DFT in our DFT code, with a cutoff of 540 eV (around which the plane waves fade out), the Γ point alone, Gaussian smearing of 0.01 eV and a dipole correction. Each gas is one molecule in a box, at the same cutoff. Structures were converged on r²SCAN+rVV10's own forces, to 0.03 eV/Å unless a doubt says otherwise, by our optimiser, in which a learned potential only chooses the next point. Each energy is then a single point with a search for lower electronic states, magnetic ones included. The values in HSE06-D3(BJ), rev-vdW-DF2, RPBE and ωB97M-V are such single points on r²SCAN+rVV10's structures, and not those methods' own minima or saddles. RPBE has no dispersion term, so can put a state that dispersion binds, as it does a large adsorbed molecule, far too high.", "search": "Paths were searched with the potential PET-MAD (PET-MAD-S 1.6, learned from r²SCAN without spin), with D3(BJ) added. From 4 choices of reacting atoms it relaxed 160 poses with the bonds half made, tried to climb from 32 of them to saddles, and drove the bonds from 20 other starts, and found 13 paths, repeats included. A second learned potential made 156 further searches for saddles. The path that is given began as the second potential's proposal. 8 of the lowest paths were then tried in DFT. The record gives one that runs downhill from the gas if there is one, and otherwise the lowest, preferring those without side reactions. Each saddle has a negative curvature in DFT, and was followed down on both sides. A lower path, or another reaction altogether, may exist.", "clusters": "A value “on a cluster” is the slab's in ωB97M-V, plus the named method's less ωB97M-V's on C2H10N2OSi, which is cut from each structure around the reacting atoms, with H on its 3 cut bonds. A gas is its own cluster. Those runs are our DFT code's, all-electron and scalar-relativistic, with the functionals in x2c-TZVPPall with added diffuse functions, and with no counterpoise correction. CCSD(T) is on restricted Hartree–Fock orbitals, with a frozen core and frozen natural orbitals, in x2c-TZVPPall, and MP2 adds the step to x2c-QZVPPall with diffuse functions, without extrapolating. Whatever the cluster leaves out, such as most of a molecule's binding by dispersion, stays the hybrid's. As a test of the cut, the change from r²SCAN+rVV10 to ωB97M-V in the reaction energy differs by 0.04 eV between cluster and slab, or 2% of that value.", "zero_point_terms": "They are harmonic, from the vibrations of 13 atoms at and around the reacting bonds, with all the others held. Each is for r²SCAN+rVV10's own states, and needn't suit a method whose value is between others.", "warnings": "The optimiser's points go through the program's interface for dynamics, which can warn of a trajectory's energy whenever the search jumps to an unrelated structure. A real change of electronic state at a given structure shows against its single point, and is then listed as a doubt."}, "known_errors": ["This sort of step hasn't been checked against measurements. Where 17 of our saddles' energies from the gas were set against experiments, mostly for small molecules on silicon and metals, r²SCAN+rVV10 was off by 0.38 eV on average (70% of their mean size), and too low in 16. On the same structures the error was 0.30 eV (55%) in rev-vdW-DF2, 0.28 eV (51%) in RPBE.", "In 97 random steps of this kind, searched with one potential, a second search with twice the tries found a path more than 0.1 eV lower, or one with no barrier, in 16, where barriers averaged 0.9 eV. Three slower ones hadn't ended, and neither search can find a mechanism that wasn't among its routes.", "On our structures, mostly of non-metals, VASP's single points repeated 133 of r²SCAN+rVV10's barriers to 0.008 eV on average (1% of their mean size), and 159 reaction energies to 0.012 eV (1%). A finer k-mesh moved such values by under 0.01 eV on average (under 1%), and by 0.17 eV at most.", "Energies are electronic ones, extrapolated to no smearing, with no zero-point, thermal or entropy terms and no spin–orbit coupling. They hold for this slab and coverage, and the slab's size wasn't varied for this case."], "doubts": ["Some of these results are doubtful; see the notes after them."], "reacting_bonds": {"site_and_mechanism": "from a CH₃ bonded to one N", "bonds_to_form": ["Si112–H130"], "bonds_to_break": ["C125–H130"], "bonds_free_to_break_or_stay": ["Si112–N124"]}, "outcome": "One saddle was found on the path.", "values": [{"quantity": "barrier", "definition": "The energy of the saddle less that of the surface before the step. The path itself starts 0.23 eV above the latter, and no barrier between those two was calculated.", "eV": null}, {"quantity": "reverse barrier", "definition": "The energy of the saddle less that of the path's end.", "eV": null}, {"quantity": "reaction energy", "definition": "The energy of the products apart less that of the surface before the step. It's negative where the step releases energy. The surface after was relaxed from this path's end, and may not be in its lowest form.", "eV": {"r²SCAN+rVV10": 2.32, "CCSD(T) on a cluster": 2.18, "HSE06-D3(BJ)": 2.34, "rev-vdW-DF2": 2.16, "RPBE": 1.46, "ωB97M-V": 2.25}, "agreement": "The slab's 4 methods with dispersion agree on the sign, and span 0.18 eV, or 8% of r²SCAN+rVV10's value. RPBE, without dispersion, has the same sign as r²SCAN+rVV10.", "zero_point_term_to_add_eV": {"r²SCAN+rVV10": -0.18}}, {"quantity": "reaction energy to the lowest product found", "definition": "The same equation's energy, to the lowest product of a separate search over sites and conformers, which a learned potential proposed and DFT relaxed. No path to that product was calculated. This case's series take this value. Its route or site, before it relaxed: from a CH₃ bonded to one N. In it Si112 is bonded to H126, H113, O104 and N115; H126 is bonded to Si112.", "eV": {"r²SCAN+rVV10": 2.1, "HSE06-D3(BJ)": 2.13, "rev-vdW-DF2": 1.9, "RPBE": 1.26, "ωB97M-V": 2.08}, "agreement": "The slab's 4 methods with dispersion agree on the sign, and span 0.23 eV, or 11% of r²SCAN+rVV10's value. RPBE, without dispersion, has the same sign as r²SCAN+rVV10."}, {"quantity": "reaction energy before anything leaves", "definition": "The energy of the path's end less that of the surface before the step.", "eV": {"r²SCAN+rVV10": 1.67, "CCSD(T) on a cluster": 1.57, "HSE06-D3(BJ)": 1.66, "rev-vdW-DF2": 1.51, "RPBE": 1.27, "ωB97M-V": 1.63}, "agreement": "The slab's 4 methods with dispersion agree on the sign, and span 0.16 eV, or 10% of r²SCAN+rVV10's value. RPBE, without dispersion, has the same sign as r²SCAN+rVV10.", "zero_point_term_to_add_eV": {"r²SCAN+rVV10": -0.13}}, {"quantity": "desorption energy of what leaves", "definition": "The energy of the products apart less that of the path's end. It includes the surface's relaxation afterwards, and no barrier to it was searched for.", "eV": {"r²SCAN+rVV10": 0.65, "CCSD(T) on a cluster": 0.61, "HSE06-D3(BJ)": 0.68, "rev-vdW-DF2": 0.64, "RPBE": 0.19, "ωB97M-V": 0.61}, "agreement": "The slab's 4 methods with dispersion agree on the sign, and span 0.07 eV, or 11% of r²SCAN+rVV10's value. RPBE, without dispersion, has the same sign as r²SCAN+rVV10.", "zero_point_term_to_add_eV": {"r²SCAN+rVV10": -0.06}}], "notes": ["No rate is given, since the barrier or the vibrations that were calculated don't support one."], "states": {"about": "All of these are r²SCAN+rVV10's, unless a key names another method. An atom's number is its place in the cell, and a bonded neighbour is any atom within about 1.3 times the sum of the covalent radii, which at a saddle can be a mere contact. Energies count from the surface before the step, with any arriving gas far away. An imaginary wavenumber is from DFT's curvature along a direction that the optimiser's model gave, so its size is a lower limit. Stiff vibrations are the harmonic ones above 1300 cm⁻¹, of the atoms around the reacting bonds alone. A slab's gap and edges are those of the whole thin slab at its k-points, surface states and underside included, so they aren't the material's own. Where a molecule has no bound empty level, its LUMO is a state of its box. The dipole is the whole cell's, and is positive where its positive end is on top.", "in_order": [{"state": "the surface before the step", "is": "a minimum", "energy_eV": 0.0, "lengths_Å": {"Si112–H130": 2.84, "C125–H130": 1.09, "Si112–N124": 1.69}, "bonded_neighbours_Å": {"Si112": "H113 1.48, O104 1.63, N124 1.69, N115 1.76", "N124": "C123 1.45, C125 1.45, Si112 1.69", "C125": "H130 1.09, H129 1.10, H131 1.10, N124 1.45", "H130": "C125 1.09"}, "bader_charges_e": {"Si112": 3.16, "N124": -1.57, "C125": 0.4, "H130": 0.01}, "gap_eV": {"r²SCAN+rVV10": 4.43, "HSE06-D3(BJ)": 5.27}, "band_edges_from_the_vacuum_eV": {"r²SCAN+rVV10": {"highest_filled": -5.44, "lowest_empty": -1.01}, "HSE06-D3(BJ)": {"highest_filled": -6.13, "lowest_empty": -0.86}}, "dipole_e_Å": 0.44}, {"state": "the path's start", "is": "a minimum", "energy_eV": 0.23, "lengths_Å": {"Si112–H130": 3.18, "C125–H130": 1.1, "Si112–N124": 1.73}}, {"state": "the saddle", "is": "a saddle", "energy_eV": 3.04, "lengths_Å": {"Si112–H130": 1.63, "C125–H130": 1.45, "Si112–N124": 2.22}, "angles_deg": {"C125–H130–Si112": 97, "N124–Si112–H130": 72}, "imaginary_wavenumber_per_cm": 523, "bonded_neighbours_Å": {"Si112": "H113 1.46, H130 1.63, O104 1.62, N115 1.74, N124 2.22, C125 2.30", "N124": "C125 1.35, C123 1.46, Si112 2.22", "C125": "H129 1.09, H131 1.10, N124 1.35, Si112 2.30", "H130": "Si112 1.63"}, "bader_charges_e": {"Si112": 3.05, "N124": -1.23, "C125": 0.48, "H130": -0.44}, "gap_eV": {"r²SCAN+rVV10": 3.93, "HSE06-D3(BJ)": 4.79}, "dipole_e_Å": 0.69}, {"state": "the path's end", "is": "a minimum", "energy_eV": 1.67, "lengths_Å": {"Si112–H130": 1.49, "C125–H130": 3.58, "Si112–N124": 3.99}, "bonded_neighbours_Å": {"Si112": "H113 1.48, H130 1.49, O104 1.62, N115 1.75", "N124": "C125 1.26, C123 1.44", "C125": "H129 1.09, H131 1.10, N124 1.26", "H130": "Si112 1.49"}, "bader_charges_e": {"Si112": 3.06, "N124": -1.25, "C125": 0.78, "H130": -0.71}, "gap_eV": {"r²SCAN+rVV10": 4.05, "HSE06-D3(BJ)": 5.22}, "dipole_e_Å": 0.77}, {"state": "the surface after the step", "is": "a minimum", "lengths_Å": {"Si112–H130": 1.49}, "stiff_vibrations_per_cm": [2193, 2236], "bonded_neighbours_Å": {"Si112": "H113 1.48, H130 1.49, O104 1.62, N115 1.75", "H130": "Si112 1.49"}, "bader_charges_e": {"Si112": 3.06, "H130": -0.71}, "gap_eV": {"r²SCAN+rVV10": 5.06, "HSE06-D3(BJ)": 5.83}, "band_edges_from_the_vacuum_eV": {"r²SCAN+rVV10": {"highest_filled": -6.12, "lowest_empty": -1.06}, "HSE06-D3(BJ)": {"highest_filled": -6.81, "lowest_empty": -0.98}}, "dipole_e_Å": 0.42}, {"state": "the leaving gas", "is": "a molecule of C₂H₅N", "bonded_neighbours_Å": {"N124": "C125 1.26, C123 1.44", "C125": "H129 1.09, H131 1.10, N124 1.26"}, "bader_charges_e": {"N124": -1.21, "C125": 0.78}, "homo_lumo_gap_eV": {"r²SCAN+rVV10": 4.95, "HSE06-D3(BJ)": 6.16}}]}, "structures": {"about": "Positions in Å of the reacting groups and the atoms that hold them, with the vacuum along +z. The slab is periodic in its plane, so two bonded atoms may be printed a cell apart. The minima and saddles are r²SCAN+rVV10's.", "the path's start": "O104 4.92 11.64 14.18; Si112 4.14 10.86 15.36; H113 3.06 9.93 14.93; N115 3.38 12.04 16.32; C123 4.85 8.77 16.95; N124 5.31 9.76 15.98; C125 6.65 10.24 16.29; H126 3.85 8.41 16.69; H127 4.82 9.17 17.98; H128 5.52 7.90 16.95; H129 6.99 10.93 15.52; H130 6.68 10.76 17.26; H131 7.36 9.41 16.33", "the saddle": "O104 4.82 11.77 14.26; Si112 3.87 11.75 15.58; H113 2.61 11.16 16.04; N115 3.49 13.42 15.82; C123 3.28 8.78 16.31; N124 4.29 9.57 15.62; C125 5.23 10.09 16.43; H126 2.48 8.52 15.62; H127 2.85 9.30 17.18; H128 3.72 7.84 16.68; H129 6.17 10.38 15.97; H130 4.84 11.43 16.85; H131 5.33 9.75 17.47", "the path's end": "O104 4.80 11.80 14.30; Si112 4.05 12.15 15.69; H113 2.95 11.21 15.99; N115 3.33 13.75 15.69; C123 2.22 8.01 15.80; N124 3.65 8.19 15.88; C125 4.17 8.60 16.96; H126 1.84 8.64 14.99; H127 1.70 8.25 16.73; H128 2.00 6.98 15.51; H129 5.25 8.75 17.00; H130 5.07 12.06 16.77; H131 3.58 8.83 17.85"}, "notes_on_the_results": {"doubts": ["Another proposed path, which might be lower, came to nothing in DFT. It reacted in another way first."]}, "run_times": ["search for the lowest product with the learned potential PET-MAD and D3(BJ), 2 runs (131 to 141 atoms): 510 to 1,031 s each on 16 vCPUs (AMD EPYC).", "first guesses at the step's saddles with the learned potential PET-MAD and D3(BJ), 2 runs (131 to 141 atoms): 484 to 872 s each on 16 vCPUs (AMD EPYC, Intel Xeon).", "relaxations with a learned potential, and not DFT, 2 runs (123 to 131 atoms): 10 to 68 s each on one shared H100.", "checks of the proposed structures with the learned potential PET-MAD and D3(BJ), 3 runs (131 to 141 atoms): 73 to 318 s each on 8 vCPUs (AMD EPYC).", "r²SCAN+rVV10 relaxation in our DFT code, with the learned potential PET-MAD choosing the steps, 11 runs (112 to 131 atoms): 32 to 130 s each on 16 vCPUs (AMD EPYC, Intel Xeon).", "r²SCAN+rVV10 single point in our DFT code, with a search for lower electronic states, 14 runs (112 to 131 atoms): 43 to 154 s each on 16 vCPUs (AMD EPYC, Intel Xeon).", "r²SCAN+rVV10 relaxation of a molecule in our DFT code, with the learned potential PET-MAD choosing the steps, 2 runs (8 to 29 atoms): 25 to 43 s each on 8 vCPUs (AMD EPYC, Intel Xeon).", "r²SCAN+rVV10 single point of a molecule in our DFT code, with a search for lower electronic states, 2 runs (8 to 29 atoms): 45 to 88 s each on 8 vCPUs (AMD EPYC, Intel Xeon).", "search for the step's paths with the learned potential PET-MAD and D3(BJ) (131 atoms): 4,303 s on 16 vCPUs (AMD EPYC).", "searches for saddles and their ends with a learned potential, and not DFT, 3 runs (131 atoms): 8 to 69 s each on one shared H100.", "turning groups about their bonds, with no energies: 2 s on 4 vCPUs (AMD EPYC).", "r²SCAN+rVV10 search for saddles and their ends in our DFT code, with the learned potential PET-MAD choosing the steps (131 atoms): 4,479 s on 16 vCPUs (AMD EPYC).", "rev-vdW-DF2 single point in our DFT code, with a search for lower electronic states, 2 runs (123 to 131 atoms): 39 to 62 s each on 16 vCPUs (AMD EPYC, Intel Xeon).", "RPBE single point in our DFT code, with a search for lower electronic states, 2 runs (123 to 131 atoms): 29 to 43 s each on 16 vCPUs (AMD EPYC, Intel Xeon).", "HSE06-D3(BJ) single point in our DFT code, with a search for lower electronic states (123 atoms): 243 s on 16 vCPUs (AMD EPYC).", "ωB97M-V single point in our DFT code, with a search for lower electronic states (123 atoms): 561 s on 16 vCPUs (AMD EPYC).", "rev-vdW-DF2 single point of a molecule in our DFT code, with a search for lower electronic states (8 atoms): 13 s on 8 vCPUs (AMD EPYC).", "RPBE single point of a molecule in our DFT code, with a search for lower electronic states (8 atoms): 7 s on 8 vCPUs (AMD EPYC).", "HSE06-D3(BJ) single point of a molecule in our DFT code, with a search for lower electronic states (8 atoms): 15 s on 8 vCPUs (AMD EPYC).", "ωB97M-V single point of a molecule in our DFT code, with a search for lower electronic states (8 atoms): 43 s on 8 vCPUs (AMD EPYC).", "HSE06-D3(BJ) single point in our DFT code, with a search for lower electronic states (131 atoms): 14 s on one H200.", "ωB97M-V single point in our DFT code, with a search for lower electronic states (131 atoms): 28 s on one H200.", "rev-vdW-DF2 single points on 3 structures in our DFT code, with a search for lower electronic states (131 atoms): 162 s on 16 vCPUs (AMD EPYC).", "RPBE single points on 3 structures in our DFT code, with a search for lower electronic states (131 atoms): 74 s on 16 vCPUs (AMD EPYC).", "HSE06-D3(BJ) single points on 3 structures in our DFT code, with a search for lower electronic states (131 atoms): 1,678 s on 16 vCPUs (Intel Xeon).", "ωB97M-V single points on 3 structures in our DFT code, with a search for lower electronic states (131 atoms): 1,837 s on 16 vCPUs (AMD EPYC).", "r²SCAN+rVV10 force constants by finite differences in our DFT code, 4 runs (123 to 131 atoms): 401 to 838 s each on 16 vCPUs (AMD EPYC, Intel Xeon).", "r²SCAN+rVV10 force constants by finite differences in our DFT code (8 atoms): 122 s on 8 vCPUs (AMD EPYC).", "single points of a molecule or a capped cluster in HSE06-D3(BJ), ωB97M-V, r²SCAN+rVV10, in a triple-zeta basis, in our DFT code, 5 runs (8 to 16 atoms): 8 to 14 s each on 8 vCPUs (AMD EPYC, Intel Xeon).", "CCSD(T) of a molecule or a capped cluster in a triple-zeta basis, with MP2 in a quadruple-zeta one, in our DFT code, 3 runs (16 atoms): 29 to 72 s each on 16 vCPUs (AMD EPYC, Intel Xeon).", "CCSD(T) of a molecule or a capped cluster in a triple-zeta basis, with MP2 in a quadruple-zeta one, in our DFT code, 2 runs (8 atoms): 15 to 16 s each on 8 vCPUs (Intel Xeon)."]}